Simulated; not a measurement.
{"formula": "Y2Ni3Si5", "space_group": "Ibam", "property": "vacancy", "of": {"defect": "Y vacancy", "charge": 0}, "method": {"name": "r²SCAN supercell, relaxed in a fixed cell", "program": "dft", "known_error": "In 25 pure metals the vacancy's energy was 0.3 eV from the measured one on average and up to 1.1 eV off; no alloy or metallic compound was checked, and of magnetic compounds only two oxides, whose O vacancies were 0.3 and 0.9 eV too high."}, "notes": ["It is in a supercell of 60 atoms that repeats every 9.6 Å.", "In the compound the chemical potential of Y is at most its element's, and wherever it is lower, the vacancy costs less by as much."], "values": {"formation_energy_with_its_atom_put_in_its_element_eV": 3.97, "the_same_with_no_atom_moved_eV": 4.42, "element_as": "hcp Y (space group P6_3/mmc, ferromagnetic in r²SCAN, unlike the real metal; the moments lower that metal by about 40 meV per Y atom)", "change_of_net_moment_muB": 0.0}, "structure": {"cell": {"a": 9.553, "b": 11.052, "c": 5.637}, "sites": [["Y", "8j", 0.2371, 0.3693, 0], ["Ni", "4a", 0, 0, 0.25], ["Ni", "8j", 0.1136, 0.6334, 0], ["Si", "4b", 0.5, 0, 0.25], ["Si", "8g", 0, 0.236, 0.25], ["Si", "8j", 0.1503, 0.108, 0]], "relaxed_in": "r²SCAN", "starting_structure": "a calculated one from the Materials Project"}, "ground_state": {"method": "r²SCAN", "program": "dft", "energy_above_hull_meV_per_atom": 0, "magnetic_order": "none"}, "notes_on_the_results": {"notes": ["Relaxing moves the nearest atoms: 10 Si by 0.03 to 0.26 Å inwards; 7 Ni by 0.04 Å outwards on average.", "A learned potential (PET-OMat) gave DFT its first guess, and found no other low minimum by pushing the atoms around this vacancy."]}, "run_times": {"this_property": ["The learned potential PET-OMat, relaxations of a supercell with a vacancy (59 atoms, 1 defect position): 30 s on 16 vCPUs (AMD EPYC).", "r²SCAN relaxation in a fixed cell, 2 runs (3×3×3 k-mesh): 40 s (60 atoms, 4 steps) and 52 s (59 atoms, 5 steps) on 16 vCPUs (AMD EPYC).", "r²SCAN single point, 5 runs: from 23 s (20 atoms, 540 k-points) to 2.5 min (59 atoms, 180 k-points) on 16 vCPUs (AMD EPYC), summing to 6.2 min.", "r²SCAN single point (20 atoms, 81 k-points): 17 s on 4 vCPUs (AMD EPYC).", "Together these used 2.2 vCPU-hours.", "Its runs, timed or not, include those on the perfect crystal, but not any shared ones behind its element's energy."]}}